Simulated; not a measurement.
{"formula": "HfCrCo", "space_group": "Amm2", "property": "orbital make-up of the electronic states", "method": {"name": "r²SCAN, with Löwdin's projections of the states", "program": "our DFT code", "known_error": "In our tests on 61 crystals, our DFT code and VASP agreed within 0.05 eV on a centre and 1 point on a share nine times in ten, but another choice of orbitals often changes a share by 10 to 60% of itself, and typically moves a centre by 0.1 eV, or by 0.3 for an early metal's d and 0.7 for a metal's p."}, "notes": ["Our DFT code projects the states on free atoms' orbitals, made orthogonal by Löwdin's method, and our own script averages over energy, so counts and shares are approximate.", "A shell's centre is the mean energy of the middle 80% of its filled states, over all its element's atoms, and its marks are the means around their 10% and 90% points. Its count includes its share of the bonds, so a formally empty shell has one too.", "Energies are from the Fermi level, and states are counted down to −12 eV, or −17 for Hf 5d and Cr 3d. A shell may have gaps between its marks, so its centre is a mean and needn't be a level. Weight in a distant band can pull a mark far out, and the centre too.", "Densities of states are of both spins, and are converged to about 5%, except beside narrow peaks and in dips. Those at the Fermi level are averaged over about 0.1 eV, so beside a steep edge they take in its tail.", "The rest of the states lies in shells that aren't named, such as most elements' outer s, or in no orbital, as between the atoms. Most metals' empty p shells aren't projected on, so their neighbours' counts and shares take in part of that weight.", "These states are calculated without spin–orbit coupling, which would split Hf 5d.", "The remaining notes are on the crystal's structure and ground state.", "r²SCAN puts the magnetic metals Cr, Fe and Co too low in energy beside many of their compounds, so one that has been made can seem unstable, most of all where that element is among its competing phases.", "r²SCAN can give a metal moments that are too large, or that the real one lacks, and can choose the wrong order."], "caution": "The crystal's structure or ground state is in some doubt; see the notes after the results.", "values": {"filled_shells": {"Hf 5d": {"electrons_per_atom": 3.1, "centre_eV": -2.2, "lower_mark_eV": -4.4, "upper_mark_eV": -0.5}, "Cr 3d": {"electrons_per_atom": 5.2, "centre_eV": -1.88, "lower_mark_eV": -3.7, "upper_mark_eV": -0.5}, "Co 3d": {"electrons_per_atom": 7.7, "centre_eV": -2.49, "lower_mark_eV": -4.1, "upper_mark_eV": -0.9}}, "states_at_the_fermi_level_per_eV_per_atom": 0.88, "mean_states_per_eV_per_atom_in_ranges_from_the_fermi_level": {"−1.5 to 0 eV": 1.17, "−0.3 to 0 eV": 0.83, "0 to 0.3 eV": 0.9, "0 to 1.5 eV": 0.97}, "shares_at_the_fermi_level_percent": {"Cr 3d": 34, "Co 3d": 33, "Hf 5d": 23, "the rest": 10}, "states_at_the_fermi_level_per_eV_per_atom_of_its_element": {"Hf 5d": 0.6, "Cr 3d": 0.91, "Co 3d": 0.88}}, "structure": {"cell": {"a": 8.187, "b": 4.885, "c": 8.748}, "sites": [["Hf", "4c", 0.1912, 0, 0], ["Hf", "4c", 0.3165, 0, 0.3309], ["Cr", "2a", 0, 0, 0.4956], ["Cr", "2b", 0.5, 0, 0.829], ["Cr", "4d", 0, 0.244, 0.2482], ["Co", "4c", 0.2511, 0, 0.6633], ["Co", "4e", 0.5, 0.2464, 0.0806]], "relaxed_in": "r²SCAN", "starting_structure": "a calculated one, made by putting other elements into a structure from the Materials Project or the Crystallography Open Database and relaxing it with the learned potential PET-OMat"}, "ground_state": {"method": "r²SCAN", "program": "our DFT code", "energy_above_hull_meV_per_atom": 197, "magnetic_order": "ferrimagnetic"}, "notes_on_the_results": {"notes": ["Within 1.5 eV of the Fermi level the density of states, per eV and atom and averaged over about 0.1 eV, is highest (1.81) at the lower end of that range. Within 1.5 eV of the Fermi level it is lowest (0.76) at −0.30 eV.", "The remaining notes are on the crystal's structure and ground state.", "In its magnetic order, a distortion strains the crystal by up to 1.2% and shifts atoms by up to 0.03 Å, which is averaged out in the structure that is given."]}, "run_times": {"this_property": ["Our DFT code, r²SCAN single point with density of states (12 atoms, 320 k-points, 1,800-point k-mesh for the density of states, spin-polarised): 5.5 min on 16 vCPUs (AMD EPYC)."]}}